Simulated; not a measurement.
{"formula": "TbPO4", "space_group": "I4_1/amd", "property": "the elastic constants, and the bulk, shear and Young's moduli", "method": {"name": "small strains, starting from the crystal as relaxed in r²SCAN", "program": "VASP 6.6.1", "run_in": "r²SCAN", "as_run": ["VASP strained the relaxed crystal, in r²SCAN."], "by_quantity": ["bulk modulus: r²SCAN, Hill's mean"], "in_general": "The cell is strained slightly along each independent direction, its atoms are relaxed, and the elastic constants are read from the stresses, in the ground state's own method and magnetic order. The moduli are Hill's means for a dense polycrystal at 0 K. They say how a perfect crystal gives at first, and nothing of when it yields or breaks. Our DFT code, VASP or ABINIT gives the forces and stresses, and our own scripts fit the constants to them. Outside our DFT code they also relax the atoms, and they correct VASP's stress for its cutoff.", "caveats": ["Our PAW files hold the 4f electrons of Tb in the core, as those of a trivalent ion, so its 4f moments and levels are left out unless a method treats that shell by name."]}, "notes": ["VASP strained the relaxed crystal, in r²SCAN."], "caution": "Some of these results are doubtful; see the notes after them.", "values": {"bulk_modulus_in_GPa": 153, "shear_modulus_in_GPa": 64, "Young's_modulus_in_GPa": 168}, "structure": {"origin_choice": 2, "cell": {"a": 6.923, "c": 6.042}, "sites": [["Tb", "4a", 0, 0.75, 0.125], ["P", "4b", 0, 0.25, 0.375], ["O", "16h", 0, 0.0757, 0.2165]], "relaxed_in": "r²SCAN", "starting_structure": "a measured one from the Crystallography Open Database"}, "notes_on_the_results": {"notes": ["Elastic constants in GPa (atoms relaxed under strains of about 1%, x along a and y in the plane of a and b): C₁₁ = 282, C₁₂ = 31.8, C₁₃ = 103, C₃₃ = 380, C₄₄ = 74.4, C₆₆ = 16.5.", "A polycrystal, by Hill's mean: bulk modulus 153 GPa, shear modulus 63.8 GPa, Young's modulus 168 GPa, Poisson's ratio 0.32. The crystal is so anisotropic that the mean is only a rough guide, since Reuss's and Voigt's bounds put the shear modulus between 47.6 and 80.1 GPa."]}, "run_times": {"this_calculation": ["The learned potential PET-OMat, finite-difference Hessian to precondition DFT's relaxation, 4 runs (12 atoms): 10 to 12 s each on 4 vCPUs (Intel Xeon), summing to 44 s.", "VASP, r²SCAN relaxation in a fixed cell for the elastic constants, 4 runs (12 atoms, 5×5×5 k-mesh, 3 steps): 3.0 to 4.0 min each on 16 vCPUs, summing to 14 min.", "Together these used 3.7 vCPU-hours."]}}